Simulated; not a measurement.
{"formula": "In3TeSe3", "space_group": "R-3", "property": "band gap", "method": {"name": "HSE06, without phonons or spin–orbit coupling, but for the values that name the coupling", "program": "dft", "known_error": "In our tests HSE06 closed several narrow gaps, of up to 0.3 eV, and an optical one of 0.75 eV. A zero can also be false where the real crystal has a lower symmetry."}, "notes": ["The calculation keeps the crystal's symmetry, so it could miss a gap that needs orbitals or charges to order, or atoms to pair."], "values": {"band_gap_eV": 0.0, "band_gap_with_spin_orbit_eV": 0.0}, "structure": {"cell": {"a": 6.995, "c": 29.294}, "sites": [["In", "18f", 0.0003, 0.3521, 0.4285], ["Te", "6c", 0, 0, 0.1668], ["Se", "18f", 0.0008, 0.3174, 0.6149]], "relaxed_in": "r²SCAN+rVV10", "starting_structure": "a calculated one from the Alexandria database"}, "ground_state": {"method": "r²SCAN+rVV10", "program": "dft", "energy_above_hull_meV_per_atom": 109, "band_gap_eV": 0.0, "band_gap_with_spin_orbit_eV": 0.0, "magnetic_order": "none"}, "notes_on_the_results": {"notes": ["The valence and conduction bands overlap, by at least 0.37 eV.", "When HSE06 is made self-consistent with spin–orbit coupling, any gap is still under 0.05 eV."]}, "run_times": {"this_property": ["HSE06 single point with band energies (14 atoms, 49 k-points, bands at 6 k-points): 6.2 min on 16 vCPUs (AMD EPYC).", "HSE06+SOC single point with band energies (14 atoms, 49 k-points, bands at 3 k-points): 14 min on 16 vCPUs (AMD EPYC).", "Together these used 5.5 vCPU-hours."]}}